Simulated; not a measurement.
{"formula": "NiIn2", "space_group": "Fm-3m", "property": "electron–phonon coupling and superconductivity", "method": {"name": "Harmonic phonons and their coupling to the electrons by linear response in r²SCAN, without spin–orbit coupling, and then the isotropic Eliashberg equations, with an assumed μ* of 0.13, the conventional value (arXiv:cond-mat/9604124), which we take at the phonons' root mean square energy", "program": "dft", "known_error": "In our tests on 39 superconductors it gave 0.3 to 5.5 times the measured transition temperature, and typically 1.3 times, on 20 its λ was typically 1.5 times the value inferred from experiment, and a few metals that hardly superconduct, or don't, got transitions of up to 12 K."}, "notes": ["The mesh of phonons stands for a supercell 13 Å wide. The electrons' smearing of 0.4 eV, with which the phonons were calculated, can hide a weak charge-density wave. For the sums over the Fermi surface, the phonons and their coupling were interpolated onto a much denser mesh.", "A transition temperature of zero means that none was found down to 0.1 K."], "caution": "Some of these results are doubtful; see the notes after them.", "structure": {"cell": {"a": 6.165}, "sites": [["Ni", "4a", 0, 0, 0], ["In", "8c", 0.25, 0.25, 0.25]], "relaxed_in": "r²SCAN", "starting_structure": "a calculated one from the Alexandria database"}, "values": {"electron_phonon_coupling_lambda": 0.27, "lambda_by_the_element_that_moves": {"Ni": 0.07, "In": 0.2}, "three_lowest_branches_share_of_lambda_percent": 38, "most_strongly_coupled_share_of_the_zone_that_gives_half_of_lambda_percent": 43, "superconducting_temperature_K": 0.0, "superconducting_temperature_at_other_mu_star_K": {"0.10": 0, "0.16": 0}, "superconducting_temperature_anisotropic_K": 0.0, "sommerfeld_coefficient_with_phonon_enhancement_mJ_per_K2_per_mol_of_formula_units": 3.9, "states_of_both_spins_at_fermi_level_per_eV_per_atom": 0.43, "plasma_energy_eV": 7.8, "root_mean_square_fermi_speed_1e6_m_per_s": 1.02, "coupling_weighted_logarithmic_mean_phonon_energy_meV": 14, "coupling_weighted_root_mean_square_phonon_energy_meV": 16, "lambda_times_mean_square_phonon_energy_meV2": 65, "phonon_energy_below_which_half_of_lambda_lies_meV": 14, "highest_phonon_energy_meV": 24}, "ground_state": {"method": "r²SCAN", "program": "dft", "energy_above_hull_meV_per_atom": 11, "magnetic_order": "none"}, "notes_on_the_results": {"notes": ["With an eighth of the points on the mesh for the Fermi surface, λ comes out 2% lower. The full mesh's density of states is within 3% of the converged one. The phonons' own mesh wasn't refined. The phonons were calculated directly at none of the wavevectors that would double the primitive cell, so an instability there could be missed."]}, "run_times": {"this_property": ["r²SCAN single point (3 atoms, 6×6×6 k-mesh): 5 s on 4 vCPUs (Intel Xeon).", "r²SCAN relaxation, 2 runs (3 atoms, 2 steps): 7 s (9×9×9 k-mesh) and 11 s (15×15×15 k-mesh) on 4 vCPUs (Intel Xeon).", "r²SCAN DFPT electron–phonon coupling with its ground state, Boltzmann resistivity and Eliashberg equations (3 atoms, 9×9×9 k-mesh, 3×3×3 q-mesh, 22×22×22 fine k- and q-mesh): 8.9 min on 16 vCPUs (Intel Xeon).", "Together these used 2.4 vCPU-hours."]}}